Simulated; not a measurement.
{"formula": "TaNb12Sn3", "space_group": "Pmmm", "property": "electric field gradients and quadrupole couplings", "method": {"name": "r²SCAN", "program": "dft", "known_error": "In our tests on 74 crystals, 83 quadrupole couplings of various elements lay typically 10% from the measured ones, and within 25% four times in five, though small ones can be far off."}, "notes": ["The gradients are for atoms at rest. Vzz is the tensor's principal value of largest size. A coupling is the size of eQVzz/h, for the isotope's tabulated quadrupole moment Q (Stone, IAEA, INDC(NDS)-0833, 2021). A site's number counts its element's sites in the structure's order.", "Spin–orbit coupling is left out, which can move the gradients at and beside Ta and Sn. In our tests it moved some heavy elements' by next to nothing, and Bi's in Bi₂Se₃ by over half."], "caution": "Some of these results are doubtful; see the notes after them.", "structure": {"cell": {"a": 5.284, "b": 5.314, "c": 10.572}, "sites": [["Ta", "1a", 0, 0, 0], ["Nb", "2k", 0.2419, 0.5, 0], ["Nb", "2l", 0.2476, 0.5, 0.5], ["Nb", "2s", 0.5, 0, 0.1205], ["Nb", "2s", 0.5, 0, 0.3732], ["Nb", "4u", 0, 0.2433, 0.2463], ["Sn", "1c", 0, 0, 0.5], ["Sn", "2t", 0.5, 0.5, 0.2503]], "relaxed_in": "r²SCAN", "starting_structure": "a calculated one from the Alexandria database"}, "values": {"sites": {"Ta": {"Vzz_1e21_V_per_m2": -3.92, "asymmetry": 0.32, "isotope": "181Ta", "quadrupole_coupling_size_MHz": 300, "highest_NQR_line_MHz": 63.6}, "Nb1": {"Vzz_1e21_V_per_m2": -9.77, "asymmetry": 0.82, "Vzz_axis": "along b", "isotope": "93Nb", "quadrupole_coupling_size_MHz": 75.6, "highest_NQR_line_MHz": 11.9}, "Nb2": {"Vzz_1e21_V_per_m2": 7.65, "asymmetry": 0.17, "Vzz_axis": "along a (towards a neighbouring Nb)", "isotope": "93Nb", "quadrupole_coupling_size_MHz": 59.2, "highest_NQR_line_MHz": 9.84}, "Nb3": {"Vzz_1e21_V_per_m2": 12.3, "asymmetry": 0.86, "Vzz_axis": "along c (towards a neighbouring Nb)", "isotope": "93Nb", "quadrupole_coupling_size_MHz": 94.9, "highest_NQR_line_MHz": 14.8}, "Nb4": {"Vzz_1e21_V_per_m2": 3.43, "asymmetry": 0.87, "Vzz_axis": "along c (towards a neighbouring Nb)", "isotope": "93Nb", "quadrupole_coupling_size_MHz": 26.5, "highest_NQR_line_MHz": 4.14}, "Nb5": {"Vzz_1e21_V_per_m2": 7.2, "asymmetry": 0.61, "Vzz_axis": "along b (towards a neighbouring Nb)", "isotope": "93Nb", "quadrupole_coupling_size_MHz": 55.7, "highest_NQR_line_MHz": 9.0}, "Sn1": {"Vzz_1e21_V_per_m2": -1.28, "asymmetry": 0.01}, "Sn2": {"Vzz_1e21_V_per_m2": 0.47, "asymmetry": 0.9}}}, "ground_state": {"method": "r²SCAN", "program": "dft", "energy_above_hull_meV_per_atom": 0, "magnetic_order": "none"}, "notes_on_the_results": {"notes": ["By Löwdin's projections, Nb1's d orbitals hold 4.36 electrons, and dxy + dx²−y² − (dxz + dyz)/2 − dz² is −0.01, with z along the axis of Vzz; Nb2's d orbitals hold 4.38 electrons, and dxy + dx²−y² − (dxz + dyz)/2 − dz² is −0.08, with z along the axis of Vzz; Nb3's d orbitals hold 4.37 electrons, and dxy + dx²−y² − (dxz + dyz)/2 − dz² is −0.13, with z along the axis of Vzz. These counts move charge from anions to cations, so they compare only between sites with like neighbours, and to about 0.03 electron. A positive imbalance makes Vzz more positive, but uneven p orbitals, which aren't counted, often outweigh it.", "At Ta, Sn1 and Sn2, a coarser mesh of k-points may change the gradient by up to a quarter, or by 0.04 × 10²¹ V/m² where it is small.", "Where the asymmetry is near 1, Vzz's sign and axis say little."]}, "run_times": {"this_property": ["r²SCAN single point with electric field gradients, 2 runs (16 atoms): 16 s (294 k-points) and 19 s (648 k-points) on 16 vCPUs (AMD EPYC).", "r²SCAN single point (16 atoms, 294 k-points): 24 s on 16 vCPUs (AMD EPYC).", "Together these used 16 vCPU-minutes."]}}